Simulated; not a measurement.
{"formula": "MnFeSe4", "space_group": "P2/m", "property": "magnetic ground state among collinear orders", "method": {"name": "r²SCAN+rVV10", "program": "dft", "known_error": "On metals of V to Ni other than oxides and halides in our tests, it told rightly whether a magnet has a net moment or is an antiferromagnet in 82 of 96, made strong magnets' net moments 14% too large on average, and gave moments to 13 of 22 that have no magnetic order. Its competing phases and elements may have used any of our builds. Put on one zero, their energies agreed within 0.13 meV per atom in nine of ten, but about one magnetic run in fifty ended in another state."}, "notes": ["The moments are spins alone, and a site's is that within a sphere whose radius is about 0.4 of its atom's shortest bond.", "A label such as Se1 counts that element's sites, in the structure's order.", "The polarisation is averaged over about 0.1 eV.", "Moments that are too large can reverse the polarisation's sign, as they do in iron.", "In our tests, without rVV10, r²SCAN made most magnetic metals' net moments too large, a few by over half. A weak moment can be several times too large, and even a large one may not be real.", "Without a U, r²SCAN+rVV10 can turn an insulating sulfide or selenide with moments into a metal, as r²SCAN did GaV₄S₈ in our tests, though most such metals had no gap in HSE06 either."], "caution": "Some of these results are doubtful; see the notes after them.", "values": {"magnetic_order": "ferrimagnetic", "kind_of_order_is_decided_in_this_method": false, "net_moment_μB_per_formula_unit": 3.09, "magnetisation_T": 0.3, "site_moments_μB": {"Mn": 3.3, "Fe": [2.43, -2.06], "Se1": -0.1, "Se2": -0.11}, "spin_polarisation_at_fermi_level_percent": 68, "list_of_orders": [{"order": "the ground state's order (spins opposed in half of the Fe–Mn pairs at 3.55 Å, none of the Mn–Mn pairs at 3.59 Å, none at 5.48 Å and none at 6.11 Å)", "energy_meV_per_magnetic_atom": -5.6}, {"order": "spins opposed in half of the Fe–Mn pairs at 3.55 Å, none of the Mn–Mn pairs at 3.59 Å, none at 5.48 Å and all at 6.11 Å", "energy_meV_per_magnetic_atom": -3.1}, {"order": "spins opposed in half of the Fe–Mn pairs at 3.55 Å, all of the Mn–Mn pairs at 3.59 Å, all at 5.48 Å and all at 6.11 Å", "energy_meV_per_magnetic_atom": -2.9}, {"order": "parallel spins", "energy_meV_per_magnetic_atom": 0}, {"order": "spins opposed in all of the Fe–Mn pairs at 3.55 Å, none of the Mn–Mn pairs at 3.59 Å, all at 5.48 Å and none at 6.11 Å", "energy_meV_per_magnetic_atom": 16.9}, {"order": "Fe opposed to Mn (spins opposed in all of the Fe–Mn pairs at 3.55 Å, none of the Mn–Mn pairs at 3.59 Å, none at 5.48 Å and none at 6.11 Å)", "energy_meV_per_magnetic_atom": 33}]}, "structure": {"cell": {"a": 6.082, "b": 3.557, "c": 5.583, "beta": 89.77}, "sites": [["Mn", "1a", 0, 0, 0], ["Fe", "1e", 0.5, 0.5, 0], ["Se", "2m", 0.3407, 0, 0.241], ["Se", "2n", 0.1724, 0.5, 0.7519]], "relaxed_in": "r²SCAN+rVV10", "starting_structure": "a calculated one from the Alexandria database"}, "ground_state": {"method": "r²SCAN+rVV10", "program": "dft", "energy_above_hull_meV_per_atom": 58}, "notes_on_the_results": {"notes": ["By their coarse meshes of k-points, the list's energies can be several meV off.", "The crystal's relaxation moved far from the starting structure.", "The magnetic order is undecided, since the lowest states are too close to rank with confidence. One of them has opposed spins and no net moment, and the values are for another. Spins are opposed in half of the Fe–Mn pairs at 3.52 Å and in all of the Fe–Fe pairs at 3.56 Å.", "This is the lowest state found from 26 collinear starts. The list's distances and energies, per Mn or Fe atom, are from rougher runs with fewer k-points, on the structure relaxed from parallel spins. With the two compared states relaxed and with the full k-points, this state lies 13.1 meV per Mn or Fe atom below parallel spins. The list leaves out further states, from +0.3 up.", "In its magnetic order, a distortion shifts atoms by up to 0.02 Å, which is averaged out in the structure that is given. Before that averaging, half of Fe has 6 Se (2 at 2.44 and 4 at 2.45 Å) and half has 6 Se (4 at 2.41 and 2 at 2.42 Å)."]}}